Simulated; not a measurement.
{"formula": "Y(NO3)3", "space_group": "P2_1/c", "property": "band gap", "method": {"name": "HSE06, without phonons or spin–orbit coupling, but for the values that name the coupling", "program": "dft"}, "notes": ["The nitrate ion also absorbs light near 4.1 eV, by an excitation within the ion, which a band gap leaves out (in water at 303 nm: Holliman et al., 2017, Sci. Rep. 7, 11105)."], "structure": {"cell": {"a": 10.876, "b": 6.098, "c": 9.567, "beta": 93.06}, "sites": [["Y", "4e", 0.2375, 0.178, 0.2105], ["N", "4e", 0.0075, 0.1123, 0.6715], ["N", "4e", 0.2894, 0.7288, 0.195], ["N", "4e", 0.3847, 0.2149, 0.9691], ["O", "4e", 0.0474, 0.2375, 0.5804], ["O", "4e", 0.0779, 0.07, 0.777], ["O", "4e", 0.0975, 0.5349, 0.8425], ["O", "4e", 0.2219, 0.6795, 0.6015], ["O", "4e", 0.2658, 0.2307, 0.9556], ["O", "4e", 0.3147, 0.5309, 0.1876], ["O", "4e", 0.3323, 0.6575, 0.7947], ["O", "4e", 0.4285, 0.1543, 0.085], ["O", "4e", 0.4445, 0.2385, 0.3687]], "relaxed_in": "r²SCAN+rVV10", "starting_structure": "a calculated one from the Materials Project"}, "values": {"band_gap_eV": 5.36, "gap_type": "direct", "valence_top_at": "Γ", "conduction_bottom_at": "Γ", "least_direct_gap_eV": 5.36, "band_gap_with_spin_orbit_eV": 5.36}, "ground_state": {"method": "r²SCAN+rVV10", "program": "dft", "energy_above_hull_meV_per_atom": 0, "band_gap_eV": 3.91, "magnetic_order": "none"}, "notes_on_the_results": {"notes": ["Spin–orbit coupling doesn't change the gap in r²SCAN on this structure, and so is taken not to change HSE06's."], "on_the_method": {"known_error": "In our tests on crystals other than halides to which it gave 4 to 6 eV, HSE06 missed 14 measured band gaps by 0.4 eV on average, nearly always too narrow, and 28 edges of absorption by as much, either way."}}, "run_times": {"this_property": ["HSE06 single point with band energies (52 atoms, 12 k-points, bands at 6 k-points): 57 s on 16 vCPUs (AMD EPYC).", "r²SCAN single point, 2 runs (52 atoms): 11 s (18 k-points) and 15 s (72 k-points) on 16 vCPUs (AMD EPYC).", "r²SCAN single point with band energies, 2 runs (52 atoms, 18 k-points): 9 s (bands at 5 k-points) and 29 s (bands at 66 k-points) on 16 vCPUs (AMD EPYC).", "r²SCAN+SOC single point with band energies (52 atoms, 18 k-points, with a search for the band edges over many further k-points): 38 s on 16 vCPUs (AMD EPYC).", "Together these used 42 vCPU-minutes.", "Of these, the runs added for a study of the band edges with spin–orbit coupling (methods run: r²SCAN, r²SCAN+SOC) used 27 vCPU-minutes.", "A calculation may also rest on runs that weren't added for it."]}}